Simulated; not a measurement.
{"formula": "RhSbS", "space_group": "Pmn2_1", "property": "relaxed structure and formation energy", "method": {"name": "r²SCAN", "program": "dft", "known_error": "On compounds other than oxides and halides in our tests, it missed measured formation enthalpies by 0.06 eV per atom and volumes by 1.6% on average. Its competing phases and elements may have used any of our builds. Put on one zero, their energies agreed within 0.13 meV per atom in nine of ten, but about one magnetic run in fifty ended in another state."}, "notes": ["A learned potential took the relaxation's first steps, and DFT finished it. No distortion of lower symmetry was looked for, except any that an order of spins or orbitals brings, so the crystal may be unstable against one.", "The values with spin–orbit coupling rest on a further run, with no atom moved. All the others leave it out.", "The hull is built from a list of measured and predicted phases of these elements, in the same method. Most of those were relaxed by a learned potential and then loosely by DFT, which in a few left the potential's cell as it was.", "In our tests the cohesive energies of 22 transition metals missed by 0.4 eV per atom on average, and a compound carries its elements' errors in proportion.", "The formation energy is relative to fcc Rh, rhombohedral Sb and orthorhombic S₈."], "caution": "Some of these results are doubtful; see the notes after them.", "structure": {"cell": {"a": 3.816, "b": 4.985, "c": 6.078}, "sites": [["Rh", "2a", 0, 0.2318, 0], ["Sb", "2a", 0, 0.457, 0.3788], ["S", "2a", 0, 0.0536, 0.628]], "relaxed_in": "r²SCAN", "before_relaxation": {"source": "a calculated one from the Alexandria database", "space_group": "Pmn2_1", "cell": {"a": 3.849, "b": 4.995, "c": 6.107}, "sites": [["Rh", "2a", 0, 0.2287, 0], ["Sb", "2a", 0, 0.4587, 0.3783], ["S", "2a", 0, 0.0521, 0.6289]]}}, "values": {"formation_energy_eV_per_atom": -0.651, "energy_above_hull_meV_per_atom": 24, "cohesive_energy_eV_per_atom": 4.3, "band_gap_eV": 0.08, "gap_is_direct": false, "least_direct_gap_eV": 1.02, "density_g_per_cm3": 7.37, "volume_Å3_per_atom": 19.27, "magnetic_order": "none", "formation_energy_with_spin_orbit_eV_per_atom": -0.647, "band_gap_with_spin_orbit_eV": 0.06, "least_direct_gap_with_spin_orbit_eV": 0.95, "dimensions_of_bonding": 3, "is_polar": true, "nearest_neighbours_Å": {"Rh–S": 2.43, "Sb–S": 2.52}, "neighbours": {"Rh": "3 S (1 at 2.43 and 2 at 2.50 Å) and 3 Sb (1 at 2.56 and 2 at 2.57 Å)", "Sb": "1 S at 2.52 Å and 3 Rh (1 at 2.56 and 2 at 2.57 Å) [1 more S at 3.34 Å]", "S": "3 Rh (1 at 2.43 and 2 at 2.50 Å) and 1 Sb at 2.52 Å [SRh₃Sb tetrahedron, angles 99 to 120°]"}, "shortest_distances_of_other_pairs_Å": {"Sb–Sb": 3.61, "Rh–Rh": 3.82}, "lowest_mixture_of_other_formulas": [{"formula": "RhSb2", "space_group": "P2_1/c", "share_of_atoms": 0.444, "formation_energy_eV_per_atom": -0.505, "structure_is_from": "the Materials Project"}, {"formula": "Rh2S3", "space_group": "Pbcn", "share_of_atoms": 0.37, "formation_energy_eV_per_atom": -0.626, "structure_is_from": "the Materials Project"}, {"formula": "RhSbS3", "space_group": "Pnma", "share_of_atoms": 0.185, "formation_energy_eV_per_atom": -0.483, "structure_is_from": "Alexandria"}], "energy_above_that_mixture_meV_per_atom": -105}, "measured": ["Measured on RhSbS (pyrite type, P213): density 7.79 g/cm³ (298 K, ordered, X-ray density).", "Measured on RhSbS (pyrite-type derivative): density 7.79 g/cm³ (298 K, ordered, X-ray density)."], "notes_on_the_results": {"notes": ["With a gap as narrow as this crystal's, r²SCAN can put the wrong valley lowest, as it does in Ge.", "Through its 3 S, Rh shares corners with 6 Rh (Rh–S–Rh 99 to 120°). That count leaves out Sb.", "The crystal lies 24 meV per atom above another structure of this formula, one from the Materials Project in space group P2_13. That structure has a formation energy of −0.675 eV per atom and 18.6 Å³ per atom, and is listed with 12 atoms in its primitive cell. On its own mesh of k-points, that structure's gap is 1.1 eV in r²SCAN. The Materials Project or the COD lists a sample in that space group.", "No lower state came from starting with parallel spins.", "The band gap is indirect, from the zone-boundary point k = (0, 0.5, 0) to the zone-boundary point k = (0.5, 0, 0.5). The least direct gap lies at a point near k = (0.2, 0.5, 0). Here k is in the reciprocal axes of the conventional cell.", "In r²SCAN, a gap as narrow as this crystal's is often half the real one, or less."]}, "run_times": {"relaxation_and_ground_state": ["The learned potential PET-MAD, first guess at the structure, which DFT may not use (6 atoms): 9 s on 4 vCPUs (Intel Xeon).", "r²SCAN single point, 7 runs (6 atoms): from 11 s (96 k-points) to 35 s (756 k-points) on 4 vCPUs (Intel Xeon), summing to 2.5 min.", "r²SCAN relaxation (6 atoms, 160 k-points, 6 steps): 23 s on 4 vCPUs (Intel Xeon).", "r²SCAN single point with band energies, 2 runs (6 atoms, 200 k-points): 13 s (bands at 15 k-points) and 24 s (bands at 182 k-points) on 4 vCPUs (Intel Xeon).", "r²SCAN+SOC single point with band energies (6 atoms, 96 k-points, bands at 14 k-points): 28 s on 4 vCPUs (Intel Xeon).", "Together these used 16 vCPU-minutes."]}}